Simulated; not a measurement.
{"formula": "Pt2NiGe", "space_group": "Fmmm", "property": "surface energy and work function", "of": {"face": "(0 0 1)", "terminations": ["Ge, with 2 Pt at 0.13 Å beneath it as cut", "Pt2Ni2, with Ge at 1.83 Å beneath it as cut"]}, "method": {"name": "r²SCAN on a slab", "program": "dft", "known_error": "In our r²SCAN tests, work functions were 0.2 eV too low on average and up to 0.7 (37 faces of 16 crystals), and five elements' mean surface energies within 21% of measurement; compounds' are untested."}, "notes": ["The slab has no spin, so any moment that Ni would take up at the face is left out.", "The surface stress is rough: in our test on one face of a metal, it went from 0.8 to 1.9 N/m with the mesh and the thickness.", "The cut breaks 14.1 Pt–Ge (2.54 to 2.89 Å), 14.1 Pt–Ni (2.72 Å), 14.1 Pt–Pt (2.77 Å) and 7.1 Ni–Ge (2.38 Å) bonds per nm², for the two new faces together.", "The slab's two sides differ, so its energy and stress are their means, and any pair of numbers is in the order of the terminations.", "The slab is bare and stoichiometric. A learned potential (PET-OMat) chose its cut and starting positions, from which r²SCAN relaxed it, with its middle held. A reconstruction may have been missed, and no other thickness was tried.", "The values leave out spin–orbit coupling."], "values": {"mean_surface_energy_J_per_m2": 2.0, "work_function_eV": [4.91, 5.12], "mean_tensile_surface_stress_averaged_over_directions_N_per_m": 3.6, "outer_atoms_move_out_from_slab_middle_A": [{"Ge": 0.06}, {"Pt": -0.04, "Ni": -0.06}]}, "structure": {"cell": {"a": 7.366, "b": 7.679, "c": 7.848}, "sites": [["Pt", "8f", 0.25, 0.25, 0.25], ["Pt", "8g", 0.1964, 0, 0], ["Ni", "8h", 0, 0.3025, 0], ["Ge", "8i", 0, 0, 0.2661]], "relaxed_in": "r²SCAN", "starting_structure": "a calculated one from the Materials Project", "slab": {"atoms": 24, "thickness_A": 11.8, "surface_cell": {"a": 5.32, "b": 5.32, "gamma": 92.4}}}, "ground_state": {"method": "r²SCAN", "program": "dft", "energy_above_hull_meV_per_atom": 16, "magnetic_order": "none"}, "notes_on_the_results": {"notes": ["Another cut of this face gives 1.94 J/m²."]}, "run_times": {"this_property": ["The learned potential PET-OMat, first guess at the structure, which DFT may not use (8 atoms): 12 s on 4 vCPUs (AMD EPYC).", "The learned potential PET-OMat, screening and relaxations of candidate slabs, 3 runs (at most 112 atoms): from 44 s (1 face) to 3.0 min (12 faces) on 16 vCPUs, summing to 4.6 min.", "r²SCAN relaxation in a fixed cell, 6 runs (cell with vacuum): from 23 s (24 atoms, 49 k-points, 4 steps) to 45 s (48 atoms, 25 k-points, 5 steps) on 16 vCPUs, summing to 3.6 min.", "r²SCAN single point, 3 runs: from 97 s (8 atoms, 1,815 k-points) to 2.8 min (24 atoms, 121 k-points, cell with vacuum) on 4 vCPUs (AMD EPYC), summing to 6.6 min.", "r²SCAN single point, 8 runs: from 22 s (8 atoms, 2,057 k-points) to 89 s (48 atoms, 64 k-points, cell with vacuum) on 16 vCPUs (AMD EPYC), summing to 5.6 min.", "Together these used 4.1 vCPU-hours.", "These runs were for 6 cuts of its faces together."]}}